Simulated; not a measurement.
{"film": "amorphous In–Ge oxide (In:Ge = 5:1)", "defect": "a proton", "series": "Protons in whole cells of amorphous oxides, from film to film", "method": "Plane-wave PAW DFT in our DFT code, at the one k-point (¼, ¼, ¼) and at the film's own fixed lattice. r²SCAN found the structures, with the middle of a smooth cutoff at 330 eV in the searches and then at 540 eV. HSE06, DD-PBE0 and HISS are single points at those structures, at 510 eV. DD-PBE0 has 1/ε∞ = 0.26 of exact exchange, by the film's calculated ε∞, and HISS is a double range-separated hybrid. An even number of electrons was relaxed without spin, and then tested for a lower magnetic state in r²SCAN, but not in the hybrids. \"HSE06, relaxed\" has each structure converged again in HSE06. The search alone was at the k-point (½, ½, ½). A site is named by the metals about its O in the perfect film. The proton was relaxed from three starts on every O, and from more on the lower ones, with no anneal of the film. The hydride was relaxed in holes throughout the cell, and again about the lowest. A minimum or a hop wasn't kept if its atoms that move over 0.5 Å are 20 or more, and form a chain across the cell, and so join their own images. A glass can relax for good when it's disturbed. So at low or limiting minima the defect was undone and the film relaxed, and any gain of over 0.05 eV was added back there, and at each minimum that is nearer to that film than to the first. That test can miss a gain, so a low site may still owe some of its depth to one. It can also find a gain that a form hadn't taken, which puts that form too high. At −1, H was also searched throughout the cell as a hydroxyl beside two electrons that metals trap, mostly by drawing two metals together as the O between them made way, or by making room for a lone pair on any Sn, Sb or Ge. That search was at (¼, ¼, ¼), and passed over any form whose undoing left the glass itself lower. Each such form has its own correction for images. It had no hops, so how fast it arises is unknown. Hops between those minima were then tried in rounds, the likeliest to carry the flow first, by nudged elastic bands or from guessed saddles, and each saddle was converged and relaxed down both sides. It gets the lesser of their gains, and lies no lower than either. A converged elastic band also joins its own ends, at its top, and a low one that failed to was run longer, with twice the images. A band can step over a narrow saddle or a gain, or pass through a minimum or a hop that spans the cell, and so may join its ends too low. The search paired only minima whose O lie within 3.5 Å in the perfect film, and tried at most two hops between two O. But the film can shift two O together, so a last stage also allowed pairs whose O lie further apart, and any hop that was guessed to be low. It tried those that were likely to lower the way across, in up to six rounds. The long-range barrier is the top of the lowest way that was found from a site to its own periodic image, over the cell's lowest site, without the zero-point energy. The diffusivity D is that of one defect in equilibrium on the whole periodic network, as the mean of three axes. The search aims at the lowest way in any direction, so D is often that of one channel, which repeats from cell to cell. Rates are from harmonic transition-state theory with quantum modes and no thermal expansion, times Skodje and Truhlar's tunnelling factor for a parabolic barrier. A prefactor is one saddle's rate divided by exp(−barrier/kT), so it includes the zero-point energy, which the barrier leaves out. Every method's rate has r²SCAN's prefactor, in which any other mode within 15 cm⁻¹ of zero counts as 15. The modes are the whole cell's, at the search's settings. A site's share of the time includes its vibrations' free energy, and a rate from the lowest site counts only for that site's share. Only the sites and saddles that matter most were converged at 540 eV, and have their own hybrids and modes. The rest keep the search's energies, moved as those moved on average, though a hybrid can reorder them by a few tenths of an eV. A step's free energy is never taken as lower than that of either end. Where unconverged minima more than halved D in that way, the weightiest were converged too. A missed hop would make D too low, and a missed deeper site too high. A real film also has rarer and deeper sites than one cell, and other defects that trap, so fewer defects should move more slowly there. A formation energy has the Fermi level at the same method's conduction edge, with the atoms at rest, counts O from ½O₂ and H from ½H₂, and has Kumagai and Oba's correction for a charge's images, as the mean over the cell's converged structures at that charge. The level is the Fermi level at which the lowest forms that were found at the two charges tie, wherever they lie in the cell. It's counted from that edge, so one in the gap is negative. D at the edge is for the Fermi level at the conduction edge, if the proton freely becomes the cell's lowest hydride or, where that was searched, its lowest hydroxyl beside two trapped electrons, which are assumed not to move. It counts H's own three modes in each. A hydride can in fact hop, which may raise it by several decades where the (+1/−1) level is in the gap, while a lower form at −1 would lower it. A metal counts as bonded to O and to H within 2.65 and 2.45 Å for In and 2.35 and 2.1 Å for Ge. A bond to O is broken or made if it passes that by 0.15 Å on both sides.", "film's_making": "The film is modelled by 6 cubic and periodic cells of 155 atoms, with no surface and no hydrogen of their own. They're fully oxidised (In at +3, Ge at +4), so no cation dopes them, and they have no carriers. A learned potential cooled each from a melt, at 30 K/ps from 1,900 to 700 K, at no pressure. Its cations began mixed at random, and cells so small can't show whether they would separate. 1 more of this film's cells was dropped for beginning to crystallise. r²SCAN relaxed the cells to zero pressure, though a cube keeps a shear stress, mostly of 1 to 2 GPa, and aged them: it put a vacancy (neutral, and +2) or a proton at each O, or a hydride beside each metal atom, relaxed, undid that and relaxed again, and kept forms that were over 0.04 eV lower with no O–O or metal–metal bond. A wider search can still find lower ones. A sputtered or ALD film isn't made so, and its structure may differ.", "known_errors": "The following tests are of the same methods in amorphous In–Ga–Zn oxides, and not in this film. In six cells of different compositions, r²SCAN's search went on with more starts at every O and about 70% more hops, but within its limits on which minima it pairs. That moved the barrier by at most 0.04 eV (3%), and D at 300 °C by at most 0.4 of a decade. An anneal by a learned potential, of 32 ps at up to 900 K, then led to a deeper site in two, by 0.12 and 0.18 eV (9 and 15% of the barrier, and about a decade in D), or in all six, by up to 0.5, if changes that span the cell count. In 14 cells the lowest site and the two weightiest saddles were converged again in a cell eight times as large, in r²SCAN at the lower cutoff and with no new search. The heights of 27 saddles moved by 0.12 eV (root mean square; 9% of the mean barrier), and by up to 0.3, while 1 didn't converge. None of those cells was of lowered density. Some of a site's depth in a hybrid may be a gain of the film's that r²SCAN lacks. The remaining tests were of single hops in such films. At the full cutoff and with opposite finite differences, 12 hops' r²SCAN prefactors moved by 0.08 of a decade (root mean square; 20%), but the harmonic approximation itself wasn't tested. At the same structures, 31 r²SCAN barriers differed in VASP by 0.05 eV (root mean square; 6%). Against the RPA at the same structures, 36 barriers of defects with H were on average 12% lower in r²SCAN, and 7 to 8% in HSE06 and DD-PBE0, while HISS's scattered by 12%. For 24 of bare vacancies, the root mean square difference was 5% in HSE06 and DD-PBE0, 10% in r²SCAN and 14% in HISS.", "lab_check": "Nothing that this method gives for defects in this film has been checked against measurements. Against six measured amorphous oxides with Sn or Mg, HSE06's gaps were on average 31% too narrow, and HISS's and DD-PBE0's 12 and 15% off (root mean squares). What follows is of the same method in oxides of In, Ga and Zn alone. For H⁺ in crystalline In₂O₃, HSE06's diffusivity at 450 °C was 6 times the measured one, within our bar of 30 times, but its activation energy was 44% (0.21 eV) too high, which misses our bar of 25%. In amorphous InGaZnO₄, HSE06's diffusivity (a geometric mean of eight cells) was off from four measured ones by a factor of 12 (from the logarithms' root mean square), within the bar of 30, being about 12 times too low at 100 °C and 19 times too high at 400. Its activation energy was 54% (0.44 eV) over the slope through those four, which misses the bar of 25%, and the other methods' were 46 to 68% over. The search was widened after the first comparison, in which HSE06 had a factor of 14 and 61%. The four are from one study, by way of a later paper's figure, of films rich in H whose ratio we took to be 1:1:1, and don't lie on one line: deuterium's slope up to 200 °C is 0.89 eV, and H's from 300 °C is 1.29. In crystalline ZnO, where we set no bar as measured slopes disagree, HSE06's diffusivity at 300 °C was about 85 times two measured ones, which traps may lower. Models of films' anneals and transistors' drift that were built on like calculations have missed their tests against measurements.", "cell": {"name": "cell 4", "atoms": "In50 Ge10 O95", "side_Å": 12.67, "film's_density_g/cm³": 6.45, "defects_per_cm³": "5e+20"}, "search": "426 relaxations and 370 tried hops (10 of them in the last stage) gave 279 minima and 265 saddles that were kept. Of those, 7 sites and 13 tops were converged at 540 eV and kept, which in r²SCAN at 300 °C have 90% of the defect's time and 75% of the resistance. The main ones are given.", "lowest_sites": [{"site": "O 111 (In3)", "hydrogen": [{"nearest_O_Å": 1.019, "next_O_Å": 1.54, "between_those_O_Å": 2.55, "nearest_O's_metals": "In at 2.10 Å (4 O), In at 2.18 Å (5 O), In at 2.50 Å (6 O)", "Bader_charge_e": 0.63}], "film's_change": {"furthest_move": "O by 0.87 Å", "move_over_0.5_Å": "2 O and 1 In", "bonds_broken": "2 In–O", "bonds_made": "3 In–O"}, "over_the_lowest_eV": {"r²SCAN": 0.0, "HSE06": 0.12, "DD-PBE0": 0.12, "HISS": 0.21, "HSE06, relaxed": 0.13}, "share_of_the_defect's_time_in_r²SCAN": {"100 °C": "43%", "400 °C": "23%"}}, {"site": "O 111 (In3)", "hydrogen": [{"nearest_O_Å": 1.022, "next_O_Å": 1.53, "between_those_O_Å": 2.55, "nearest_O's_metals": "In at 2.07 Å (4 O), In at 2.14 Å (5 O)", "Bader_charge_e": 0.63}], "film's_change": {"furthest_move": "O by 0.26 Å"}, "over_the_lowest_eV": {"r²SCAN": 0.01, "HSE06": 0.0, "DD-PBE0": 0.0, "HISS": 0.02, "HSE06, relaxed": 0.0}, "share_of_the_defect's_time_in_r²SCAN": {"100 °C": "17%", "400 °C": "12%"}}, {"site": "O 73 (In3)", "hydrogen": [{"nearest_O_Å": 0.976, "next_O_Å": 2.08, "between_those_O_Å": 2.71, "nearest_O's_metals": "In at 2.21 Å (6 O), In at 2.24 Å (6 O), In at 2.25 Å (6 O)", "Bader_charge_e": 0.61}], "film's_change": {"furthest_move": "O by 0.89 Å", "move_over_0.5_Å": "4 O, 1 Ge and 1 In", "bonds_broken": "5 In–O and 1 Ge–O", "bonds_made": "7 In–O"}, "over_the_lowest_eV": {"r²SCAN": 0.01, "HSE06": 0.07, "DD-PBE0": 0.06, "HISS": 0.0, "HSE06, relaxed": 0.1}, "share_of_the_defect's_time_in_r²SCAN": {"100 °C": "1%", "400 °C": "2%"}}, {"site": "O 99 (In3)", "hydrogen": [{"nearest_O_Å": 0.98, "next_O_Å": 1.75, "between_those_O_Å": 2.68, "nearest_O's_metals": "In at 2.10 Å (6 O), In at 2.14 Å (6 O)", "Bader_charge_e": 0.62}], "film's_change": {"furthest_move": "In by 0.88 Å", "move_over_0.5_Å": "1 In", "bonds_broken": "2 In–O", "bonds_made": "4 In–O"}, "over_the_lowest_eV": {"r²SCAN": 0.04, "HSE06": 0.08, "DD-PBE0": 0.07, "HISS": 0.1, "HSE06, relaxed": 0.02}, "share_of_the_defect's_time_in_r²SCAN": {"100 °C": "19%", "400 °C": "27%"}}], "lowest_way_across_in_r²SCAN": {"steps": 28, "sites": "O 73 (In3), O 109 (In2Ge), O 111 (In3), O 81 (In3), O 70 (In3), O 126 (In3), O 154 (In2Ge), O 94 (In3), O 95 (In3), O 83 (In3), O 131 (In4), O 152 (In3Ge), O 73 (In3)"}, "limiting_steps": [{"step": "the proton turns on its O", "top": "a saddle", "sites": ["In4"], "H_moves_Å": 1.51, "film's_change": {"furthest_move": "O by 0.91 Å", "move_over_0.5_Å": "3 O, 1 Ge and 2 In", "bonds_broken": "1 In–O and 1 Ge–O", "bonds_made": "2 In–O"}, "hydrogen": [{"nearest_O_Å": 1.004, "next_O_Å": 1.69, "between_those_O_Å": 2.65, "nearest_O's_metals": "In at 2.14 Å (6 O), In at 2.26 Å (6 O)", "Bader_charge_e": 0.61}], "atoms_within_3.5_Å_of_the_moving_H_xyz": "H 0.00 0.00 0.00; O -0.57 0.18 -0.81; O 0.80 0.28 1.46; In 0.58 1.96 -1.08; O -0.49 -1.96 1.40; In -2.40 -0.68 0.20; O 1.64 -1.88 -0.74; In 1.62 -1.59 1.35; O 2.47 0.72 -1.36; O -2.66 1.56 0.39; In 0.01 -2.51 -1.88; O -2.01 -2.19 -1.26; In 2.20 1.54 2.12; O 1.84 2.91 0.52", "imaginary_wavenumber_cm⁻¹": 72, "over_the_lowest_site_eV": {"r²SCAN": 1.11, "HSE06": 1.02, "DD-PBE0": 1.0, "HISS": 0.88, "HSE06, relaxed": 1.05}, "prefactor_from_r²SCAN's_lowest_site_THz": {"100 °C": 1.2, "200 °C": 1.5, "300 °C": 1.7, "400 °C": 1.8}, "share_of_the_network's_resistance_in_r²SCAN": {"100 °C": "39%", "400 °C": "32%"}}, {"step": "the proton turns on its O", "top": "a saddle", "sites": ["In3"], "H_moves_Å": 2.25, "film's_change": {"furthest_move": "O by 0.32 Å"}, "hydrogen": [{"nearest_O_Å": 0.974, "next_O_Å": 1.97, "between_those_O_Å": 2.82, "nearest_O's_metals": "In at 2.15 Å (6 O), In at 2.36 Å (6 O), In at 2.42 Å (6 O)", "Bader_charge_e": 0.57}], "atoms_within_3.5_Å_of_the_moving_H_xyz": "H 0.00 0.00 0.00; O -0.74 -0.64 -0.01; O 0.56 1.79 -0.58; In -0.64 0.67 -1.98; In 0.02 -1.21 1.92; O -0.74 1.03 2.38; O 0.69 -0.78 -2.67; O -2.16 1.70 -0.87; O 1.42 -2.39 0.77; O 2.10 -0.41 2.04; O 2.93 -0.03 -0.43; In -2.12 2.15 1.17; Ge 2.93 -1.45 0.61; In -2.29 -2.48 -0.21; In 2.72 2.06 -0.45", "imaginary_wavenumber_cm⁻¹": 577, "over_the_lowest_site_eV": {"r²SCAN": 1.16, "HSE06": 1.19, "DD-PBE0": 1.18, "HISS": 1.1, "HSE06, relaxed": 1.21}, "prefactor_from_r²SCAN's_lowest_site_THz": {"100 °C": 2.7, "200 °C": 3.3, "300 °C": 3.8, "400 °C": 4.3}, "share_of_the_network's_resistance_in_r²SCAN": {"100 °C": "24%", "400 °C": "10%"}, "sets_the_barrier_in": ["r²SCAN", "HSE06", "DD-PBE0", "HSE06, relaxed"]}, {"step": "the proton moves to another O", "top": "a saddle", "sites": ["In4", "In4"], "H_moves_Å": 2.96, "film's_change": {"furthest_move": "In by 0.52 Å", "move_over_0.5_Å": "1 In", "bonds_broken": "2 In–O", "bonds_made": "1 In–O"}, "hydrogen": [{"nearest_O_Å": 1.22, "next_O_Å": 1.23, "between_those_O_Å": 2.43, "nearest_O's_metals": "In at 2.04 Å (5 O), In at 2.24 Å (5 O)", "Bader_charge_e": 0.59}], "atoms_within_3.5_Å_of_the_moving_H_xyz": "H 0.00 0.00 0.00; O -0.63 -0.76 -0.72; O 0.86 0.66 0.58; In 2.07 -0.63 -0.62; In -2.07 -0.83 0.74; In 0.37 2.26 -1.19; O 1.80 1.04 -2.01; O -0.83 -2.00 2.20; O -1.34 2.78 -0.27; In 1.56 0.83 2.61; In -1.98 -0.54 -2.49; O -2.45 0.78 1.99; O 2.23 -2.33 0.53; O -1.27 1.46 -2.69; O -3.26 0.21 -0.89", "imaginary_wavenumber_cm⁻¹": 980, "over_the_lowest_site_eV": {"r²SCAN": 1.28, "HSE06": 1.23, "DD-PBE0": 1.25, "HISS": 1.32, "HSE06, relaxed": 1.24}, "prefactor_from_r²SCAN's_lowest_site_THz": {"100 °C": 75.0, "200 °C": 36.0, "300 °C": 24.0, "400 °C": 18.0}, "share_of_the_network's_resistance_in_r²SCAN": {"100 °C": "18%", "400 °C": "8%"}}, {"step": "the proton moves to another O", "top": "a saddle", "sites": ["In3", "In3"], "H_moves_Å": 2.45, "film's_change": {"furthest_move": "In by 0.38 Å", "bonds_broken": "1 In–O"}, "hydrogen": [{"nearest_O_Å": 1.213, "next_O_Å": 1.28, "between_those_O_Å": 2.42, "nearest_O's_metals": "In at 2.08 Å (4 O), In at 2.16 Å (5 O), In at 2.38 Å (6 O)", "Bader_charge_e": 0.6}], "atoms_within_3.5_Å_of_the_moving_H_xyz": "H 0.00 0.00 0.00; O -0.20 1.13 -0.40; O 0.06 -1.26 -0.17; In -0.23 -0.14 -2.15; O 2.08 0.50 1.30; O -2.12 -0.52 1.40; In 1.69 -1.54 1.34; In -2.53 1.05 0.09; O -2.25 -0.12 -1.73; Ge -1.10 -0.32 2.80; In -1.65 -2.54 0.11; In 0.58 3.05 -0.57; O -0.80 1.43 2.78; O 0.57 -0.81 3.10", "imaginary_wavenumber_cm⁻¹": 1229, "over_the_lowest_site_eV": {"r²SCAN": 1.13, "HSE06": 1.13, "DD-PBE0": 1.14, "HISS": 1.2, "HSE06, relaxed": 1.14}, "prefactor_from_r²SCAN's_lowest_site_THz": {"100 °C": 67.0, "200 °C": 24.0, "300 °C": 14.0, "400 °C": 10.0}, "share_of_the_network's_resistance_in_r²SCAN": {"100 °C": "0%", "400 °C": "1%"}, "sets_the_barrier_in": ["HISS"]}], "long-range_barrier_eV": {"r²SCAN": 1.16, "HSE06": 1.19, "DD-PBE0": 1.18, "HISS": 1.2, "HSE06, relaxed": 1.21}, "its_range_across_methods": {"eV": 0.05, "percent_of_their_mean": 5}, "that_barrier_plus_the_lowest_site's_formation_energy_eV": {"r²SCAN": -0.4, "HSE06": -0.21, "DD-PBE0": 0.11, "HISS": 0.16, "HSE06, relaxed": -0.16}, "level_(+1/−1)_between_the_lowest_forms,_with_H⁻_alone_at_−1,_from_the_conduction_edge_eV": {"r²SCAN": 1.25, "HSE06": 1.09, "DD-PBE0": 0.75, "HISS": 0.73, "HSE06, relaxed": 1.06}, "that_level_with_the_lower_of_H⁻_and_a_hydroxyl_beside_two_trapped_electrons_eV": {"r²SCAN": 0.82, "HSE06": 0.63, "DD-PBE0": 0.3, "HISS": 0.29, "HSE06, relaxed": 0.59}, "methods_agree_on_that_one's_sign": true, "note_on_it": "In r²SCAN and HSE06 it rests on a shallow trap, whose electrons the band may take in a larger cell.", "diffusivity": {"100 °C": {"log10_of_D_in_cm²/s": {"r²SCAN": -17.6, "HSE06": -16.9, "DD-PBE0": -17.0, "HISS": -16.7, "HSE06, relaxed": -17.4}, "range_in_decades": 0.9, "log10_of_D_at_the_edge": "the same", "proton's_over_deuteron's_in_r²SCAN": 1.5}, "200 °C": {"log10_of_D_in_cm²/s": {"r²SCAN": -14.3, "HSE06": -13.7, "DD-PBE0": -13.8, "HISS": -13.5, "HSE06, relaxed": -14.1}, "range_in_decades": 0.8, "log10_of_D_at_the_edge": "the same", "proton's_over_deuteron's_in_r²SCAN": 1.4}, "300 °C": {"log10_of_D_in_cm²/s": {"r²SCAN": -12.2, "HSE06": -11.7, "DD-PBE0": -11.7, "HISS": -11.4, "HSE06, relaxed": -12.0}, "range_in_decades": 0.8, "log10_of_D_at_the_edge": "the same", "proton's_over_deuteron's_in_r²SCAN": 1.4}, "400 °C": {"log10_of_D_in_cm²/s": {"r²SCAN": -10.8, "HSE06": -10.2, "DD-PBE0": -10.2, "HISS": -10.0, "HSE06, relaxed": -10.5}, "range_in_decades": 0.8, "log10_of_D_at_the_edge": "the same", "proton's_over_deuteron's_in_r²SCAN": 1.4}}, "Arrhenius_fit_of_D": {"activation_energy_eV": {"r²SCAN": 1.13, "HSE06": 1.11, "DD-PBE0": 1.12, "HISS": 1.1, "HSE06, relaxed": 1.13}, "log10_of_D0_in_cm²/s": {"r²SCAN": -2.3, "HSE06": -1.9, "DD-PBE0": -1.9, "HISS": -1.7, "HSE06, relaxed": -2.0}}, "notes": ["The defect was undone at 70 minima of charge +1, and the film gained under 0.05 eV at each.", "At 1 of these sites and saddles the modes failed, or didn't suit a minimum or a saddle, so the others' stand in.", "The last stage ended with some hops still worth trying."], "run_times": ["rough r²SCAN relaxations of a search, in our DFT code, 76 runs (155 atoms): 31 to 336 s each on 4 vCPUs (AMD EPYC, Intel Xeon).", "rough r²SCAN searches for saddles, from guesses or nudged elastic bands, with their descents, in our DFT code, 369 runs (156 atoms): 94 to 3,740 s each on 4 vCPUs (AMD EPYC, Intel Xeon).", "r²SCAN relaxation and single point, in our DFT code, 8 runs (156 atoms): 156 to 660 s each on 8 vCPUs (AMD EPYC, Intel Xeon).", "single points in HSE06, DD-PBE0, HISS, with the search for lower states, in our DFT code, 15 runs (156 atoms): 36 to 83 s each on one H100.", "HSE06 relaxation and single point, in our DFT code, 6 runs (156 atoms): 21 to 33 s each on one H100.", "the whole cell's rough r²SCAN force constants, by finite differences, in our DFT code, 19 runs (156 atoms): 109 to 220 s each on one H100.", "single points in HSE06, DD-PBE0, HISS, with the search for lower states, in our DFT code, 5 runs (156 atoms): 543 to 1,708 s each on 16 vCPUs (AMD EPYC, Intel Xeon).", "HSE06 relaxation and single point, in our DFT code, 2 runs (156 atoms): 433 to 708 s each on 16 vCPUs (AMD EPYC, Intel Xeon).", "r²SCAN saddle search and single point, in our DFT code, 12 runs (156 atoms): 191 to 754 s each on 8 vCPUs (AMD EPYC, Intel Xeon).", "HSE06 saddle search and single point, in our DFT code, 2 runs (156 atoms): 1,032 to 1,597 s each on 16 vCPUs (AMD EPYC, Intel Xeon).", "HSE06 saddle search and single point, in our DFT code, 10 runs (156 atoms): 28 to 36 s each on one H100.", "the molecule H₂ in each method, in our DFT code (2 atoms): 46 s on one H200."]}